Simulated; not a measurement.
{"formula": "SrCu2F11", "space_group": "I4/mcm", "property": "band gap and magnetic moments under pressure", "method": {"name": "r²SCAN, from cells of slightly less and more volume with the shape and atoms relaxed, at 0 K", "program": "dft", "known_error": "In our tests of r²SCAN on nine mostly stiff crystals without moments, the gap's dE/d ln V was on average 1.0 eV from the measured one and its dE/dP 7 meV per GPa, though a soft crystal's error per GPa can be many times that, and those tests say nothing of a magnet's slopes."}, "notes": ["The remaining notes are on the crystal's structure and ground state.", "DFT overbinds the F₃⁻ ion. In our test of the free ion, F⁻ and F₂ bind by 1.03 eV in CCSD(T), but by 1.76 in r²SCAN and 1.24 in HSE06. So a crystal that holds it can seem more stable than it is, by about that difference for each ion. In our tests on three salts of Br₃⁻ and I₃⁻, which are measured from the solid halogens, r²SCAN and HSE06 differed by under 0.1 eV, against 0.6 to 0.7 for those of F₃⁻.", "r²SCAN can choose the wrong magnetic order, or give one to a crystal that really has none."], "caution": "Some of these results are doubtful; see the notes after them.", "values": {"gap_slope_with_pressure_meV_per_GPa": -3.5, "gap_slope_with_log_volume_eV": 0.1, "least_direct_gap_slope_with_log_volume_eV": 0.08, "log_moment_slope_with_log_volume": -1.14, "hydrostatic_bulk_modulus_GPa": 27.5}, "structure": {"cell": {"a": 8.954, "c": 10.492}, "sites": [["Sr", "4a", 0, 0, 0.25], ["Cu", "8h", 0.2057, 0.7057, 0], ["F", "4d", 0, 0.5, 0], ["F", "8h", 0.3579, 0.8579, 0], ["F", "32m", 0.101, 0.2054, 0.382]], "relaxed_in": "r²SCAN", "starting_structure": "a calculated one from the Alexandria database"}, "ground_state": {"method": "r²SCAN", "program": "dft", "energy_above_hull_meV_per_atom": 115, "band_gap_eV": 1.01, "magnetic_order": "antiferromagnetic"}, "notes_on_the_results": {"notes": ["With 2% less and more volume (steps of 0.02 in ln V), and the shape and atoms relaxed, in the same magnetic order, the pressure changes by +0.57 and −0.53 GPa, which is a bulk modulus of 27.5 GPa. Each 1% of volume changes a by 0.34% and c by 0.31%.", "The r²SCAN gap changes by −1 meV when squeezed and by +3 meV when stretched, so dE/d ln V is 0.10 eV and dE/dP is −3.5 meV per GPa. The two sides differ, so that slope is rough.", "The gap stays direct, so the least direct gap has nearly the same slope.", "The integral of the spin density's size, which is 0.13 μB per atom, changes by +2.56% when squeezed and by −2.01% when stretched, so d ln m/d ln V is −1.14.", "Its elastic constants didn't settle whether the structure is mechanically stable, and these results are for it with its symmetry kept.", "A slope of under 1 eV in the volume is within the method's error, so even its sign is unsure.", "The remaining notes are on the crystal's structure and ground state.", "Without a U, the gap in r²SCAN of a compound with moments on an open d shell can be several times too narrow."]}, "run_times": {"this_property": ["r²SCAN relaxation in a fixed cell, 5 runs (28 atoms, 5×5×5 k-mesh, spin-polarised): from 27 s (1 step) to 55 s (4 steps) on 16 vCPUs (AMD EPYC), summing to 3.4 min.", "r²SCAN single point with band energies, 3 runs (28 atoms, 5×5×5 k-mesh, bands at 45 k-points, spin-polarised): 29 to 37 s each on 16 vCPUs (AMD EPYC), summing to 1.7 min.", "Together these used 82 vCPU-minutes."]}}